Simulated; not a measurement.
{"formula": "HfTiC2", "space_group": "R-3m", "property": "band gap", "method": {"name": "HSE06, without phonons or spin–orbit coupling", "program": "dft", "known_error": "In our tests HSE06 closed several narrow gaps, of up to 0.3 eV, and an optical one of 0.75 eV. A zero can also be false where the real crystal has a lower symmetry."}, "values": {"band_gap_eV": 0.0}, "structure": {"cell": {"a": 3.182, "c": 15.513}, "sites": [["Hf", "3a", 0, 0, 0], ["Ti", "3b", 0, 0, 0.5], ["C", "6c", 0, 0, 0.246]], "relaxed_in": "r²SCAN", "starting_structure": "a calculated one from the Materials Project"}, "ground_state": {"method": "r²SCAN", "program": "dft", "energy_above_hull_meV_per_atom": 47, "band_gap_eV": 0.0, "band_gap_with_spin_orbit_eV": 0.0, "magnetic_order": "none"}, "run_times": {"this_property": ["HSE06 single point with band energies (4 atoms, 432 k-points, bands at 1 k-point): 30 s on 16 vCPUs (AMD EPYC)."]}}